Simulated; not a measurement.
{"formula": "V6MnSi", "space_group": "Pm-3", "property": "plasma frequency and Fermi velocity", "method": {"name": "r²SCAN", "program": "The DFT code and BoltzTraP2 26.3.1", "known_error": "In our tests on 28 metals, its plasma frequencies missed the measured ones by 13% in the median and were mostly too high, most of all in the magnets Fe and FeSn, at 1.7 and 2.6 times the measured."}, "notes": ["BoltzTraP2 interpolated the bands from 295 irreducible k-points. The sums over the Fermi surface are at 300 K, without spin–orbit coupling. The plasma frequency is Drude's, unscreened. All electrons are taken to have one mean free path λ, which isn't calculated. Correlations that make electrons heavier are left out.", "These are the figures of the magnetic order that is given, and can change much with that order.", "The remaining notes are on the crystal's structure and ground state.", "r²SCAN can give a metal moments that are too large, or that the real one lacks, and can choose the wrong order."], "values": {"plasma_frequency_eV": 3.03, "rms_fermi_velocity_1e5_m_per_s": 2.61, "resistivity_times_mean_free_path_1e-16_ohm_m2": 14.9, "spin_polarisation_of_current_percent": 25}, "structure": {"cell": {"a": 4.681}, "sites": [["V", "6f", 0.247, 0, 0.5], ["Mn", "1a", 0, 0, 0], ["Si", "1b", 0.5, 0.5, 0.5]], "relaxed_in": "r²SCAN", "starting_structure": "a calculated one from the Alexandria database"}, "ground_state": {"method": "r²SCAN", "program": "dft", "energy_above_hull_meV_per_atom": 30, "magnetic_order": "ferrimagnetic"}, "notes_on_the_results": {"notes": ["The mean plasma frequency is 2.39 eV for the majority spin and 1.86 eV for the minority spin, which add in squares. In these sums the two spins have 0.32 and 0.34 states per eV and atom, with root-mean-square velocities of 2.96 and 2.23 × 10⁵ m/s. With one relaxation time, the current's spin polarisation is 25%, in favour of the majority spin."]}, "run_times": {"this_property": ["r²SCAN single point with band energies (8 atoms, 864 k-points, bands at 48 k-points, spin-polarised): 23 s on 4 vCPUs (AMD EPYC).", "r²SCAN single point with band energies, 4 runs (8 atoms, 864 k-points, spin-polarised): from 12 s (bands at 121 k-points) to 15 s (bands at 320 k-points) on 16 vCPUs (AMD EPYC), summing to 56 s.", "BoltzTraP2, band interpolation and Boltzmann transport, 3 runs (8 atoms, 14 bands): from 5 s (48 irreducible k-points) to 6 s (295 irreducible k-points) on 4 vCPUs (AMD EPYC), summing to 16 s.", "Together these used 18 vCPU-minutes."]}}